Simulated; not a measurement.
{"formula": "Pt7Cu", "space_group": "Fm-3m", "property": "pair of antisites", "of": {"defect": "Cu and Pt on each other's sites", "charge": 0}, "method": {"name": "r²SCAN supercell, relaxed in a fixed cell", "program": "dft", "known_error": "It wasn't checked against measurement; in seven tests a larger cell changed it by up to 0.34 eV, and may change it by more where the two atoms aren't neighbours or leave their sites."}, "notes": ["Two nearby atoms of unlike elements, from among Cu and Pt, were exchanged in a supercell of 48 atoms that repeats every 9.6 Å, and all atoms were relaxed in the fixed cell.", "An element's sites are numbered in the order in which the structure lists them.", "The values leave out spin–orbit coupling."], "structure": {"cell": {"a": 7.806}, "sites": [["Pt", "4a", 0, 0, 0], ["Pt", "24d", 0, 0.25, 0.25], ["Cu", "4b", 0.5, 0.5, 0.5]], "relaxed_in": "r²SCAN", "starting_structure": "a measured one from the Crystallography Open Database"}, "values": {"energy_to_exchange_two_nearby_atoms_eV": 0.64}, "ground_state": {"method": "r²SCAN", "program": "dft", "energy_above_hull_meV_per_atom": 0, "magnetic_order": "none"}, "notes_on_the_results": {"notes": ["The cheapest pair is Cu–Pt1 (3.90 Å), whose exchange takes 0.64 eV.", "The mean distance to the atoms that were nearest to each site goes from 2.76 to 2.79 Å with Pt on Cu's site and from 2.76 to 2.72 Å with Cu on Pt1's site.", "A learned potential (PET-OMat) gave DFT its first guesses, and found no other low minimum by pushing the atoms around this pair, leaving aside any in which it goes back. Also relaxed: Cu–Pt2 (2.76 Å), 0.02 eV higher."]}, "run_times": {"this_property": ["The learned potential PET-OMat, relaxations of a supercell with an antisite pair (48 atoms, 2 defect positions): 27 s on 16 vCPUs (AMD EPYC).", "r²SCAN relaxation in a fixed cell, 3 runs (48 atoms, 3×3×3 k-mesh, 4 steps): 3.5 to 7.5 min each on 16 vCPUs (AMD EPYC), summing to 18 min.", "r²SCAN single point, 6 runs (48 atoms): from 5.3 min (3×3×3 k-mesh, spin-polarised) to 62 min (6×6×6 k-mesh) on 16 vCPUs, summing to 1.8 h.", "r²SCAN single point, 2 runs (8 atoms): 11 s (162 k-points) and 62 s (1,296 k-points) on 4 vCPUs (AMD EPYC).", "Together these used 34 vCPU-hours.", "Its runs, timed or not, include those on the perfect crystal."]}}